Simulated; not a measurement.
{"formula": "Cs3Tl3PbBr8", "space_group": "R-3m", "property": "band gap", "method": {"name": "HSE06, without phonons or spin–orbit coupling, but for the values that name the coupling", "program": "dft", "known_error": "In our tests on ten halides of Tl or Pb, HSE06 without spin–orbit coupling missed the measured gap by 0.3 eV on average, either way."}, "notes": ["The change that spin–orbit coupling makes to the gap is from HSE06 made self-consistent with it.", "In our tests on five halides of Tl or Pb, HSE06's gap with the coupling was 0.4 to 1.0 eV narrower than the measured one.", "Coordinates of k are in the reciprocal axes of the conventional cell."], "values": {"band_gap_eV": 3.95, "gap_type": "indirect", "valence_top_at": "zone-boundary point k = (0.5, 0, 0.5)", "conduction_bottom_at": "zone-boundary point k = (0, 0, 1.5)", "least_direct_gap_eV": 4.04, "least_direct_gap_at": "zone-boundary point k = (0, 0, 1.5)", "band_gap_with_spin_orbit_eV": 3.62, "least_direct_gap_with_spin_orbit_eV": 3.68}, "structure": {"cell": {"a": 9.449, "c": 25.011}, "sites": [["Cs", "9d", 0.5, 0, 0.5], ["Tl", "9e", 0.5, 0, 0], ["Pb", "3a", 0, 0, 0], ["Br", "6c", 0, 0, 0.2578], ["Br", "18h", 0.1529, 0.8471, 0.0698]], "relaxed_in": "r²SCAN+rVV10", "starting_structure": "a calculated one from the Alexandria database"}, "ground_state": {"method": "r²SCAN+rVV10", "program": "dft", "energy_above_hull_meV_per_atom": 57, "band_gap_eV": 3.42, "band_gap_with_spin_orbit_eV": 3.1, "magnetic_order": "none"}, "run_times": {"this_property": ["HSE06 single point (15 atoms, 2×2×2 k-mesh): 14 s on 16 vCPUs (Intel Xeon).", "HSE06 single point with band energies (15 atoms, 9 k-points, bands at 2 k-points): 28 s on 16 vCPUs (Intel Xeon).", "HSE06+SOC single point with band energies (15 atoms, 9 k-points, bands at 2 k-points): 2.4 min on 32 vCPUs (Intel Xeon).", "Together these used 88 vCPU-minutes."]}}